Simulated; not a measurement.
{"formula": "CuInW2O8", "space_group": "C2/c", "property": "lattice thermal conductivity", "of": {"temperature_K": 600}, "method": {"name": "the phonons' Boltzmann equation with three-phonon, four-phonon and isotope scattering, and wave-like tunnelling between branches, on forces from r²SCAN", "program": "The DFT code, phono3py 4.13 and FourPhonon 1.3, with our own scripts for the force constants", "known_error": "In our test of r²SCAN near 300 K on 7 crystals with such strongly damped phonons, it was typically a factor of 1.4 from the measured value, and mostly too low."}, "notes": ["The conductivity is a mean over directions, for the perfect lattice as it is at 0 K, whether or not that survives to this temperature.", "The force constants were fitted to the forces in 70 randomly displaced supercells, with Born charges found by perturbation theory with r²SCAN.", "The strongest bonds set the cubic forces' share, which says little of a loosely held atom.", "The carriers' medians are weighted by the heat that each mode carries, and that of the free path needn't be the product of the other two. These medians follow whichever modes still carry the heat, so more scattering can raise them.", "The carriers' speed along a direction is only its part that way, and the figures that name no direction are of the mean.", "Branches are counted from the lowest at each wavevector.", "The phonons' mesh has 270 wavevectors, and a listed mode's share of the heat is that of all its equivalent wavevectors together. The modes nearest Γ also stand for the longer waves that the mesh misses, so their shares, and those of the lowest frequencies, depend on the mesh. The four-phonon rates are sampled at random, so the lifetime and share of a mode that is scattered mostly that way can be far off.", "Tunnelling between branches is in the conductivity, and is left out of the shares of the heat and of the medians.", "The grains' walls are taken to scatter every phonon. The values by axis within one grain have the bulk crystal's tunnelling.", "Wavevectors q are in the reciprocal axes of the conventional cell.", "The values leave out spin–orbit coupling.", "The remaining notes are on the crystal's structure and ground state.", "r²SCAN puts Cu's and Ag's filled d levels too high, so such a compound's gap is typically 0.8 to 1.5 eV too narrow, and can close."], "caution": "Some of these results are doubtful; see the notes after them.", "structure": {"cell": {"a": 9.583, "b": 11.667, "c": 4.97, "beta": 91.46}, "sites": [["Cu", "4e", 0, 0.1554, 0.25], ["In", "4e", 0, 0.6619, 0.25], ["W", "8f", 0.2412, 0.0883, 0.7474], ["O", "8f", 0.1187, 0.1877, 0.5963], ["O", "8f", 0.1292, 0.3178, 0.1024], ["O", "8f", 0.1454, 0.4474, 0.5618], ["O", "8f", 0.1419, 0.0502, 0.0563]], "relaxed_in": "r²SCAN", "starting_structure": "a measured one from the Crystallography Open Database"}, "values": {"conductivity_W_per_m_K": 1.9, "conductivity_by_axis_W_per_m_K": {"a": 1.7, "b": 1.3, "c": 2.6}, "isotopically_pure_conductivity_W_per_m_K": 1.9, "conductivity_in_100_nm_grains_W_per_m_K": 1.7, "conductivity_by_axis_within_one_100_nm_grain_W_per_m_K": {"a": 1.6, "b": 1.2, "c": 2.4}, "frequency_below_which_heat_is_carried_in_100_nm_grains_cm-1": {"50%": 61, "90%": 400}, "percent_of_heat_by_the_lowest_three_branches_in_100_nm_grains": 59, "lattice_thermal_diffusivity_mm2_per_s": 0.58, "isochoric_heat_capacity_MJ_per_m3_K": 3.29, "heat_carriers": {"median_free_path_nm": 7.6, "median_speed_km_per_s": 2.3, "median_lifetime_ps": 3.3, "percent_of_heat_capacity_that_carries_half_the_heat": 0.99}, "heat_carriers_along_the_best_direction": {"median_speed_km_per_s": 1.9, "median_lifetime_ps": 3.0, "percent_of_heat_capacity_that_carries_half_the_heat": 0.76}, "heat_carriers_along_the_worst_direction": {"median_speed_km_per_s": 1.8, "median_lifetime_ps": 4.7, "percent_of_heat_capacity_that_carries_half_the_heat": 0.26}, "frequency_below_which_heat_is_carried_cm-1": {"50%": 56, "90%": 363}, "percent_of_heat_by_frequency_cm-1": {"0 to 100": 73, "100 to 200": 9, "200 to 300": 5, "300 to 400": 5, "400 to 500": 1, "500 to 600": 1, "600 to 700": 2, "over 700": 4}, "percent_of_heat_by_branch": {"1": 23, "2": 23, "3": 17, "4": 3, "5": 3, "6": 2, "7 to 72": 29}, "modes_that_carry_the_most_heat": [{"branch": 3, "at": "q = (0, 0, 1/9)", "equivalent_wavevectors": 2, "frequency_cm-1": 43, "speed_km_per_s": 5.5, "lifetime_ps": 8.4, "percent_of_heat": 3.6}, {"branch": 1, "at": "q = (1/5, 1/3, 0)", "equivalent_wavevectors": 4, "frequency_cm-1": 27, "speed_km_per_s": 2.2, "lifetime_ps": 16, "percent_of_heat": 2.4}, {"branch": 3, "at": "q = (1/5, 0, 0)", "equivalent_wavevectors": 2, "frequency_cm-1": 35, "speed_km_per_s": 4.8, "lifetime_ps": 7.6, "percent_of_heat": 2.3}, {"branch": 2, "at": "q = (0, 0, 1/9)", "equivalent_wavevectors": 2, "frequency_cm-1": 22, "speed_km_per_s": 2.9, "lifetime_ps": 18, "percent_of_heat": 2.1}, {"branch": 2, "at": "q = (0, 1/3, 0)", "equivalent_wavevectors": 2, "frequency_cm-1": 29, "speed_km_per_s": 2.8, "lifetime_ps": 12, "percent_of_heat": 1.8}, {"branch": 3, "at": "q = (0, 1/3, 1/9)", "equivalent_wavevectors": 4, "frequency_cm-1": 59, "speed_km_per_s": 3.9, "lifetime_ps": 3.7, "percent_of_heat": 1.6}, {"branch": 1, "at": "q = (0, 1/3, 1/9)", "equivalent_wavevectors": 4, "frequency_cm-1": 29, "speed_km_per_s": 2.4, "lifetime_ps": 8.8, "percent_of_heat": 1.5}, {"branch": 1, "at": "q = (1/5, 1/3, −1/9)", "equivalent_wavevectors": 4, "frequency_cm-1": 32, "speed_km_per_s": 2.2, "lifetime_ps": 12, "percent_of_heat": 1.5}], "heat_capacity_weighted_anharmonic_linewidth_percent_of_frequency": 5.5, "cubic_forces_at_classical_thermal_displacements_percent_of_harmonic": 21, "four_phonon_percent_of_heat_carrying_phonons_scattering": 20, "tunnelling_percent_of_conductivity": 31}, "ground_state": {"method": "r²SCAN", "program": "dft", "energy_above_hull_meV_per_atom": 0, "magnetic_order": "none"}, "notes_on_the_results": {"notes": ["The conductivity would be 20% higher without four-phonon scattering, and unchanged in the relaxation-time approximation.", "Our own correction for the longest sound waves, which phono3py's mesh samples poorly, gives 9% of the conductivity.", "Tunnelling isn't calculated again for the mean values without four-phonon scattering, with one isotope of each element and in grains, but is held at 0.59 W/(m K).", "By the fitted force constants, the lowest optical mode at Γ is 66 cm⁻¹, with 36% of its kinetic energy on W, 31% on Cu and 27% on In; and the lowest mode of the waves that double the cell, at q = (1/2, 1/2, 0), is 46 cm⁻¹, with 52% of its kinetic energy on W, 16% on In, 16% on Cu and 16% on O.", "At 600 K its phonons are strongly damped. Heat then also shifts their frequencies, which is left out, and can change the value by a third or more.", "A separate calculation of its harmonic spectrum, by frozen waves, found no imaginary mode at its own wavevectors."]}, "run_times": {"this_property": ["Drawing of randomly displaced supercells: 3 s on 4 vCPUs (AMD EPYC).", "r²SCAN single point, 74 runs: from 15 s (72 atoms, 8 k-points) to 88 s (120 atoms, 12 k-points) on 16 vCPUs (AMD EPYC), summing to 47 min.", "r²SCAN DFPT permittivity and Born charges with their ground state (24 atoms, 80 k-points, further k-points of its own for the field's response): 4.1 min on 16 vCPUs (AMD EPYC).", "phono3py and FourPhonon, phonon Boltzmann transport with three-phonon scattering and randomly sampled four-phonon processes, after a fit of force constants to given forces (24 atoms, 270 three-phonon q-points): 7.2 min on 16 vCPUs (Intel Xeon).", "Together these used 15 vCPU-hours."]}}